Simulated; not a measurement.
{"formula": "Co5Zn2GaB2", "space_group": "P4/mbm", "property": "optical response and colour of a metal", "method": {"name": "r²SCAN", "program": "dft", "known_error": "In our tests on 21 metals, its reflectance near 633 nm missed the measured one by 4 percentage points in the median, but by 19 to 28 in copper, TiN and AuAl₂, and in an earlier test by 38 in VN."}, "notes": ["The spectrum is that of independent particles, without local fields or spin–orbit coupling. The free electrons' damping isn't calculated, but taken as 0.1 eV. The transitions between bands are smeared by 0.1 eV, and their lifetimes, which would smooth peaks and dips, are left out.", "A reflectance is a flat surface's at normal incidence, and the colour is that of its mirror reflection in daylight. They and ε are means over polarisations. The film is free-standing and has that mean ε, and the sunlight is AM1.5G. The sphere is far smaller than the wavelength, and a value for a range is a mean over photon energy.", "The lowest plasmon is taken as the first energy at which ε₁ rises through zero with an ε₂ under 2, or under 5 if that zero is sharp. The strongest peak of energy loss can lie far higher. Over 8 eV ε₁ often grazes zero, so the plasmon can be many eV wide, and another zero could have counted. Its energy hasn't been tested against measurement.", "The remaining notes are on the crystal's structure and ground state.", "r²SCAN puts the magnetic metals Cr, Fe and Co too low in energy beside many of their compounds, so one that has been made can seem unstable, most of all where that element is among its competing phases."], "structure": {"cell": {"a": 8.657, "c": 2.696}, "sites": [["Co", "2c", 0, 0.5, 0.5], ["Co", "8j", 0.0693, 0.2189, 0.5], ["Zn", "4g", 0.177, 0.677, 0], ["Ga", "2a", 0, 0, 0], ["B", "4g", 0.3759, 0.8759, 0]], "relaxed_in": "r²SCAN", "starting_structure": "a calculated one from the Alexandria database"}, "values": {"unscreened_plasma_energy_of_free_electrons_eV": 3.61, "least_unscreened_plasma_energy_over_polarisations_eV": 2.76, "polarisation_of_plasmon_and_onset": "along c", "lowest_plasmon_eV": 16.51, "interband_onset_eV": null, "reflectance_percent": {"450 nm": 42, "550 nm": 50, "633 nm": 54, "650 nm": 53}, "permittivity_at_633_nm": {"ε1": -1.6, "ε2": 18}, "interband_ε2": {"0.5 eV": 55, "0.75 eV": 36, "1 eV": 25, "1.25 eV": 22, "1.5 eV": 25, "2 eV": 18, "3 eV": 9.4, "5 eV": 9.3}, "plasmonic_quality_−ε1/ε2_at_633_nm": 0.09, "colour_CIELAB": {"L*": 76, "a*": 2, "b*": 9, "C*": 10}, "sunlight_absorbed_by_an_opaque_piece_percent": 45, "daylight_through_a_10_nm_film_percent": 32, "width_of_hyperbolic_range_eV": 0.0, "absorption_of_a_small_sphere_in_water_um2_per_um3": {"400 to 700 nm": 20, "700 to 1350 nm": 6.1}, "mean_interband_ε2_from_800_to_2500_nm": 30}, "ground_state": {"method": "r²SCAN", "program": "dft", "energy_above_hull_meV_per_atom": 68, "magnetic_order": "none"}, "notes_on_the_results": {"notes": ["The free electrons' plasma energy is 3.61 eV (2.8 across c and 4.9 along c). The plasmon is given for light polarised along c, where the crystal conducts best. That polarisation's ε₁ first rises through zero at 2.62 eV, but with an ε₂ of 7.9 that is too damped to count as a plasmon. The lowest zero that is sharp, or has little loss, is the plasmon at 16.51 eV.", "For light polarised along c, the ε₂ of the transitions between bands is already over 1 at 0.3 eV, the lowest energy that is looked at, so no onset is given. A clear window, in which it stays under 1 just above the plasmon, is looked for only where the plasmon lies under 5 eV.", "The absorption of a small sphere of it in water has no strong, clear peak between 0.5 and 5 eV, but rises to 40 μm² per μm³ by 5 eV. The sphere's plasmon needs ε₁ near −3.5 and a small ε₂.", "From 6.59 eV to 7.72 eV, ε₁ is negative for one polarisation and positive for another, and that is the widest of several such stretches. But to count as hyperbolic it has to be larger in size than ε₂ in both, and no such range is 0.05 eV wide. Within that stretch it comes nearest at 6.82 eV, where ε is −1.2 + 8.4i across c and 1.3 + 9.1i along c."]}, "run_times": {"this_property": ["r²SCAN single point with independent-particle optics (20 atoms, 288 k-points, 144-point k-mesh for the optics, 249 bands, k·p interpolation between the k-points): 3.4 min on 4 vCPUs (Intel Xeon)."]}}